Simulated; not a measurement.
{"formula": "Na4HgP2", "space_group": "R-3m", "property": "Bader charges", "method": {"name": "r²SCAN+rVV10, with Bader's analysis of the density", "program": "our DFT code", "known_error": "In our tests on over 100 crystals, our DFT code's and VASP's mean charges of an element differed by 0.01 e in the median, and by about 0.3 e at most, in perchlorates, where our DFT code's match a calculation with all the electrons."}, "notes": ["A Bader charge is not an oxidation state: in a salt it's usually smaller, and in an alloy it also counts how the atoms share the space.", "Our own script averages the atoms' charges, and gives any maximum of the density on a bond between two like atoms of a non-metal or metalloid to those atoms.", "The values leave out spin–orbit coupling.", "The remaining notes are on the crystal's structure and ground state.", "Without spin–orbit coupling, a narrow gap in r²SCAN+rVV10 of a compound of Sb, Te, Hg or Tl can be too wide as well as too narrow."], "structure": {"cell": {"a": 4.949, "c": 25.442}, "sites": [["Na", "6c", 0, 0, 0.2066], ["Na", "6c", 0, 0, 0.4019], ["Hg", "3a", 0, 0, 0], ["P", "6c", 0, 0, 0.0937]], "relaxed_in": "r²SCAN+rVV10", "starting_structure": "a measured one from the Crystallography Open Database"}, "values": {"mean_charges_e": {"Na": 0.81, "Hg": -0.28, "P": -1.48}, "mean_basin_volumes_Å3": {"Na": 11.0, "Hg": 42.3, "P": 46.8}}, "ground_state": {"method": "r²SCAN+rVV10", "program": "our DFT code", "energy_above_hull_meV_per_atom": 0, "magnetic_order": "none"}, "run_times": {"this_property": ["Our DFT code, r²SCAN+rVV10 single point with Bader charges (7 atoms, 256 k-points): 13 s on 4 vCPUs (AMD EPYC)."]}}